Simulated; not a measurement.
{"formula": "Y8BTe4Se3", "space_group": "R-3m", "property": "plasma frequency and Fermi velocity", "method": {"name": "r²SCAN+rVV10", "program": "The DFT code and BoltzTraP2 26.3.1", "known_error": "In our tests on 28 metals, its plasma frequencies missed the measured ones by 13% in the median and were mostly too high, most of all in the magnets Fe and FeSn, at 1.7 and 2.6 times the measured."}, "notes": ["BoltzTraP2 interpolated the bands from 3009 irreducible k-points. The sums over the Fermi surface are at 300 K, without spin–orbit coupling. The plasma frequency is Drude's, unscreened. All electrons are taken to have one mean free path λ, which isn't calculated. Correlations that make electrons heavier are left out."], "structure": {"cell": {"a": 8.275, "c": 20.935}, "sites": [["Y", "6c", 0, 0, 0.2598], ["Y", "18h", 0.152, 0.848, 0.0692], ["B", "3a", 0, 0, 0], ["Te", "3b", 0, 0, 0.5], ["Te", "9d", 0.5, 0, 0.5], ["Se", "9e", 0.5, 0, 0]], "relaxed_in": "r²SCAN+rVV10", "starting_structure": "a calculated one from the Alexandria database"}, "values": {"plasma_frequency_eV": 2.4, "rms_fermi_velocity_1e5_m_per_s": 3.98, "resistivity_times_mean_free_path_1e-16_ohm_m2": 37.4, "lowest_plasma_frequency_eV": 1.9, "highest_plasma_frequency_eV": 2.61, "resistivity_times_mean_free_path_along_best_axis_1e-16_ohm_m2": 32.0, "resistivity_times_mean_free_path_along_worst_axis_1e-16_ohm_m2": 56.5}, "ground_state": {"method": "r²SCAN+rVV10", "program": "dft", "energy_above_hull_meV_per_atom": 5, "magnetic_order": "none"}, "notes_on_the_results": {"notes": ["The plasma frequency is 2.61 eV in the ab plane and 1.90 along c, with a root mean square of 2.40. On their own k-mesh, these sums have 0.36 states per eV and atom at the Fermi level.", "The resistivity times λ is 32.0 × 10⁻¹⁶ Ω m² in the ab plane and 56.5 along c, with a harmonic mean of 37.4."]}, "run_times": {"this_property": ["r²SCAN+rVV10 single point with band energies, 12 runs (16 atoms, 5×5×5 k-mesh): from 11 s (bands at 32 k-points) to 2.2 min (bands at 1,504 k-points) on 16 vCPUs (AMD EPYC), summing to 10 min.", "BoltzTraP2, band interpolation and Boltzmann transport, 6 runs (16 atoms, 5 bands): from 2 s (32 irreducible k-points) to 51 s (3,009 irreducible k-points) on 4 vCPUs (Intel Xeon), summing to 65 s.", "Together these used 2.8 vCPU-hours."]}}